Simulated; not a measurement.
{"formula": "RuPtAg", "space_group": "P4/nmm", "property": "Mössbauer parameters", "of": {"nucleus": "99Ru"}, "method": {"name": "r²SCAN", "program": "dft", "known_error": "In our tests its isomer shifts missed 11 measured ones by 0.06 mm/s on average, of a range of 1.9."}, "notes": ["The parameters are for atoms at rest. Velocities are for the γ ray of 89.4 keV. The coupling is eQVzz, for the excited level's tabulated quadrupole moment Q of +231 mb (Stone, IAEA, INDC(NDS)-0833, 2021).", "The isomer shift is against Ru metal, from the density at the nucleus by a straight line that is fitted to the measured shifts of 11 sites. Four of those are complex ions, which we calculated in salts of our own choice. We haven't compared this nucleus's calculated couplings with measured ones.", "Spin–orbit coupling is left out, which can move the gradients at and beside Pt. In our tests it moved some heavy elements' by next to nothing, and Bi's in Bi₂Se₃ by over half."], "structure": {"origin_choice": 2, "cell": {"a": 2.744, "c": 12.124}, "sites": [["Ru", "2c", 0.25, 0.25, 0.072], ["Pt", "2c", 0.25, 0.25, 0.768], ["Ag", "2c", 0.25, 0.25, 0.4097]], "relaxed_in": "r²SCAN", "starting_structure": "a calculated one from the Alexandria database"}, "values": {"sites": {"Ru": {"isomer_shift_mm_per_s": -0.09, "quadrupole_coupling_mm_per_s": -0.04, "Vzz_1e21_V_per_m2": -0.58, "asymmetry": 0, "Vzz_axis": "along c"}}}, "ground_state": {"method": "r²SCAN", "program": "dft", "energy_above_hull_meV_per_atom": 48, "magnetic_order": "none"}, "notes_on_the_results": {"notes": ["By Löwdin's projections, Ru's d orbitals hold 7.16 electrons, and dxy + dx²−y² − (dxz + dyz)/2 − dz² is +0.04, with z along the axis of Vzz. These counts move charge from anions to cations, so they compare only between sites with like neighbours, and to about 0.03 electron. A positive imbalance makes Vzz more positive, but uneven p orbitals, which aren't counted, often outweigh it."]}, "run_times": {"this_property": ["r²SCAN single point with electric field gradients (6 atoms, 4,410 k-points): 14 s on 16 vCPUs (AMD EPYC).", "r²SCAN single point with electric field gradients (6 atoms, 2,048 k-points): 23 s on 4 vCPUs (AMD EPYC).", "r²SCAN single point (6 atoms, 972 k-points): 17 s on 4 vCPUs (AMD EPYC).", "Together these used 6.4 vCPU-minutes."]}}